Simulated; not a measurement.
{"formula": "Sc2Zn3In3", "space_group": "Pm", "property": "electric field gradients and quadrupole couplings", "method": {"name": "r²SCAN", "program": "dft", "known_error": "In our tests on 74 crystals, 83 quadrupole couplings of various elements lay typically 10% from the measured ones, and within 25% four times in five, though small ones can be far off."}, "notes": ["The gradients are for atoms at rest. Vzz is the tensor's principal value of largest size. A coupling is the size of eQVzz/h, for the isotope's tabulated quadrupole moment Q (Stone, IAEA, INDC(NDS)-0833, 2021). A site's number counts its element's sites in the structure's order.", "Spin–orbit coupling is left out, which can move the gradients at and beside In. In our tests it moved some heavy elements' by next to nothing, and Bi's in Bi₂Se₃ by over half."], "caution": "Some of these results are doubtful; see the notes after them.", "values": {"sites": {"Sc1": {"Vzz_1e21_V_per_m2": -0.78, "asymmetry": 0.18, "isotope": "45Sc", "quadrupole_coupling_size_MHz": 4.15, "highest_NQR_line_MHz": 0.887}, "Sc2": {"Vzz_1e21_V_per_m2": 0.62, "asymmetry": 0.68, "isotope": "45Sc", "quadrupole_coupling_size_MHz": 3.28, "highest_NQR_line_MHz": 0.67}, "Zn1": {"Vzz_1e21_V_per_m2": 3.22, "asymmetry": 0.11, "isotope": "67Zn", "quadrupole_coupling_size_MHz": 9.51, "highest_NQR_line_MHz": 2.85}, "Zn2": {"Vzz_1e21_V_per_m2": 3.0, "asymmetry": 0.03, "isotope": "67Zn", "quadrupole_coupling_size_MHz": 8.84, "highest_NQR_line_MHz": 2.65}, "Zn3": {"Vzz_1e21_V_per_m2": 3.0, "asymmetry": 0.54, "isotope": "67Zn", "quadrupole_coupling_size_MHz": 8.85, "highest_NQR_line_MHz": 2.53}, "In1": {"Vzz_1e21_V_per_m2": 10.1, "asymmetry": 0.43, "Vzz_axis": "at 76° to its shortest bond (to Zn)", "isotope": "115In", "quadrupole_coupling_size_MHz": 188, "highest_NQR_line_MHz": 30.9}, "In2": {"Vzz_1e21_V_per_m2": 8.6, "asymmetry": 0.15, "Vzz_axis": "at 20° to its shortest bond (to Zn)", "isotope": "115In", "quadrupole_coupling_size_MHz": 161, "highest_NQR_line_MHz": 26.7}, "In3": {"Vzz_1e21_V_per_m2": 9.55, "asymmetry": 0.14, "Vzz_axis": "at 76° to its shortest bond (to Zn)", "isotope": "115In", "quadrupole_coupling_size_MHz": 178, "highest_NQR_line_MHz": 29.7}}}, "structure": {"cell": {"a": 6.117, "b": 4.632, "c": 6.161, "beta": 117.28}, "sites": [["Sc", "1a", 0, 0, 0], ["Sc", "1b", 0.3195, 0.5, 0.6786], ["Zn", "1a", -0.002, 0, 0.4878], ["Zn", "1a", 0.4832, 0, 0.5216], ["Zn", "1b", 0.8548, 0.5, 0.1944], ["In", "1a", 0.5268, 0, 0.0237], ["In", "1b", 0.3334, 0.5, 0.1944], ["In", "1b", 0.8159, 0.5, 0.6551]], "relaxed_in": "r²SCAN", "starting_structure": "a calculated one from the Open Quantum Materials Database"}, "ground_state": {"method": "r²SCAN", "program": "dft", "energy_above_hull_meV_per_atom": 76, "magnetic_order": "none"}, "notes_on_the_results": {"notes": ["By Löwdin's projections, In1's p orbital along the axis of Vzz holds 0.87 electrons, and the two across it 0.95 each on average; In2's p orbital along the axis of Vzz holds 0.82 electrons, and the two across it 0.92 each on average; In3's p orbital along the axis of Vzz holds 0.82 electrons, and the two across it 1.03 each on average. These counts move charge from anions to cations, so they compare only between sites with like neighbours, and to about 0.03 electron. In our tests such counts followed large changes of a gradient, but not always those of about 10%.", "At Sc1, Sc2, Zn1, Zn2 and Zn3, a coarser mesh of k-points may change the gradient by up to a quarter, or by 0.04 × 10²¹ V/m² where it is small."]}, "run_times": {"this_property": ["r²SCAN single point with electric field gradients, 2 runs (8 atoms): 24 s (1,200 k-points) and 32 s (2,560 k-points) on 16 vCPUs (AMD EPYC).", "r²SCAN single point (8 atoms, 576 k-points): 19 s on 16 vCPUs (AMD EPYC).", "Together these used 20 vCPU-minutes."]}}